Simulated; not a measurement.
{"formula": "Ni2Pd5Au2", "space_group": "P-1", "property": "plasma frequency and Fermi velocity", "method": {"name": "r²SCAN", "program": "The DFT code and BoltzTraP2 26.3.1", "known_error": "In our tests on 28 metals, its plasma frequencies missed the measured ones by 13% in the median and were mostly too high, most of all in the magnets Fe and FeSn, at 1.7 and 2.6 times the measured."}, "notes": ["BoltzTraP2 interpolated the bands from 6697 irreducible k-points. The sums over the Fermi surface are at 300 K, without spin–orbit coupling. The plasma frequency is Drude's, unscreened. All electrons are taken to have one mean free path λ, which isn't calculated. Correlations that make electrons heavier are left out.", "These are the figures of the magnetic order that is given, and can change much with that order.", "The remaining notes are on the crystal's structure and ground state.", "r²SCAN can give a metal moments that are too large, or that the real one lacks, and can choose the wrong order."], "structure": {"cell": {"a": 4.799, "b": 4.793, "c": 6.03, "alpha": 84.41, "beta": 76.86, "gamma": 80.33}, "sites": [["Ni", "2i", 0.1205, 0.2041, 0.5599], ["Pd", "1a", 0, 0, 0], ["Pd", "2i", 0.3071, 0.6642, 0.6529], ["Pd", "2i", 0.4531, 0.899, 0.2326], ["Au", "2i", 0.2254, 0.4501, 0.1267]], "relaxed_in": "r²SCAN", "starting_structure": "a calculated one from the Alexandria database"}, "values": {"plasma_frequency_eV": 4.85, "rms_fermi_velocity_1e5_m_per_s": 4.56, "resistivity_times_mean_free_path_1e-16_ohm_m2": 12.3, "lowest_plasma_frequency_eV": 4.71, "highest_plasma_frequency_eV": 5.01, "resistivity_times_mean_free_path_along_best_axis_1e-16_ohm_m2": 11.2, "resistivity_times_mean_free_path_along_worst_axis_1e-16_ohm_m2": 13.7, "spin_polarisation_of_current_percent": 51}, "ground_state": {"method": "r²SCAN", "program": "dft", "energy_above_hull_meV_per_atom": 51, "magnetic_order": "ferromagnetic"}, "notes_on_the_results": {"notes": ["The plasma frequency is 5.01 eV at 13° from [10−1], 4.83 at 21° from the normal to the ac plane and 4.71 at 23° from [111], with a root mean square of 4.85.", "The resistivity times λ is 11.2 × 10⁻¹⁶ Ω m² at 13° from [10−1], 12.2 at 11° from b and 13.7 at 18° from [101], with a harmonic mean of 12.3.", "The mean plasma frequency is 4.22 eV for the majority spin and 2.40 eV for the minority spin, which add in squares. In these sums the two spins have 0.15 and 0.49 states per eV and atom, with root-mean-square velocities of 8.29 and 2.57 × 10⁵ m/s. With one relaxation time, the current's spin polarisation is 51%, in favour of the majority spin."]}, "run_times": {"this_property": ["r²SCAN single point with band energies, 26 runs (9 atoms, 768 k-points, spin-polarised): from 61 s (bands at 421 k-points) to 3.0 min (bands at 456 k-points) on 16 vCPUs, summing to 36 min.", "BoltzTraP2, band interpolation and Boltzmann transport, 3 runs (9 atoms): from 24 s (14 bands, 842 irreducible k-points) to 41 s (14 bands, 2,282 irreducible k-points) on 4 vCPUs (AMD EPYC), summing to 90 s.", "BoltzTraP2, band interpolation and Boltzmann transport (9 atoms, 14 bands, 6,697 irreducible k-points): 2.2 min on 32 vCPUs (AMD EPYC).", "Together these used 11 vCPU-hours."]}}